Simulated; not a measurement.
{"series": "Loss of X from CF3X as a radical, in the gas", "what_changes": "the ligand X", "about": "These values are gathered from the members' own records, and the series may have further members that aren't given here. A pair of members is compared in the methods that have both. The methods disagree on it if two put it in opposite orders, each by more than any stated margin, and it's otherwise too close to tell if one is within that margin. Signs are counted likewise. A percentage is null where the mean size is within the margin. Agreement between methods doesn't show that they're right.", "quantities": [{"quantity": "the reaction's enthalpy at 298 K, in kJ/mol", "methods_and_checks": ["Single points, in Gaussian bases, on PBE0-D3(BJ) structures, with shared vibrational and spin–orbit terms. CCSD(T) is in a triple-zeta basis, with MP2's correction to quadruple zeta. A member may never have been made. The check that follows covers only the members that are marked as within it. On 36 measured main-group bond enthalpies (nearly all to H, halogens or alkyls, and none of them to Ga or In), ωB97M-V is off by a mean of 10 kJ/mol (3.1%), and passes the marks that were set beforehand."], "members": [{"member": "CHF3 (X = H)", "note": "It's within the check.", "ωB97M-V": 445.8, "PBE0-D3(BJ)": 425.0, "r²SCAN-D4": 419.9, "ωB97M(2)": 445.4, "CCSD(T)": 446.9}, {"member": "CF4 (X = F)", "note": "It's within the check.", "ωB97M-V": 544.7, "PBE0-D3(BJ)": 525.4, "r²SCAN-D4": 525.0, "ωB97M(2)": 539.4, "CCSD(T)": 540.4}, {"member": "CF3Cl (X = Cl)", "note": "It's within the check.", "ωB97M-V": 369.1, "PBE0-D3(BJ)": 354.0, "r²SCAN-D4": 350.5, "ωB97M(2)": 362.8, "CCSD(T)": 356.9}, {"member": "CF3I (X = I)", "note": "It's within the check.", "ωB97M-V": 218.0, "PBE0-D3(BJ)": 212.8, "r²SCAN-D4": 209.2, "ωB97M(2)": 222.7, "CCSD(T)": 220.4}], "agreement": {"margin": 4.0, "all methods": {"on_each_member's_sign": {"agree": 4, "disagree": 0}, "on_each_pair's_order": {"agree": 6, "disagree": 0}}, "PBE0-D3(BJ) against ωB97M-V": {"on_each_member's_sign": {"agree": 4, "disagree": 0}, "on_each_pair's_order": {"agree": 6, "disagree": 0}, "mean_difference": -15.1, "mean_absolute_difference_as_percent_of_the_mean_size": 3.8, "mean_absolute_difference_in_changes_between_members_as_percent_of_their_mean_size": 4.8}, "r²SCAN-D4 against ωB97M-V": {"on_each_member's_sign": {"agree": 4, "disagree": 0}, "on_each_pair's_order": {"agree": 6, "disagree": 0}, "mean_difference": -18.3, "mean_absolute_difference_as_percent_of_the_mean_size": 4.6, "mean_absolute_difference_in_changes_between_members_as_percent_of_their_mean_size": 5.0}, "ωB97M(2) against ωB97M-V": {"on_each_member's_sign": {"agree": 4, "disagree": 0}, "on_each_pair's_order": {"agree": 6, "disagree": 0}, "mean_difference": -1.83, "mean_absolute_difference_as_percent_of_the_mean_size": 1.1, "mean_absolute_difference_in_changes_between_members_as_percent_of_their_mean_size": 3.6}, "CCSD(T) against ωB97M-V": {"on_each_member's_sign": {"agree": 4, "disagree": 0}, "on_each_pair's_order": {"agree": 6, "disagree": 0}, "mean_difference": -3.25, "mean_absolute_difference_as_percent_of_the_mean_size": 1.3, "mean_absolute_difference_in_changes_between_members_as_percent_of_their_mean_size": 4.7}}}, {"quantity": "the length of the bond that breaks, in Å", "methods_and_checks": ["Relaxed in PBE0-D3(BJ), in the DFT code. On 33 measured gas-phase bond lengths, PBE0-D3(BJ) is off by a mean of 0.009 Å (0.5%), and passes the marks that were set beforehand."], "members": [{"member": "CHF3 (X = H)", "PBE0-D3(BJ)": 1.091}, {"member": "CF4 (X = F)", "PBE0-D3(BJ)": 1.318}, {"member": "CF3Cl (X = Cl)", "PBE0-D3(BJ)": 1.755}, {"member": "CF3I (X = I)", "PBE0-D3(BJ)": 2.147}]}]}